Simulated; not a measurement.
{"formula": "LaNi2Sb2", "space_group": "P4/nmm", "property": "optical response and colour of a metal", "method": {"name": "r²SCAN", "program": "dft", "known_error": "In our tests on 21 metals, its reflectance near 633 nm missed the measured one by 4 percentage points in the median, but by 19 to 28 in copper, TiN and AuAl₂, and in an earlier test by 38 in VN."}, "notes": ["The spectrum is that of independent particles, without local fields or spin–orbit coupling. The free electrons' damping isn't calculated, but taken as 0.1 eV. The transitions between bands are smeared by 0.1 eV, and their lifetimes, which would smooth peaks and dips, are left out.", "A reflectance is a flat surface's at normal incidence, and the colour is that of its mirror reflection in daylight. They and ε are means over polarisations. The film is free-standing and has that mean ε, and the sunlight is AM1.5G. The sphere is far smaller than the wavelength, and a value for a range is a mean over photon energy. The dip is the lowest clear local minimum from 390 to 750 nm, and its place is only rough.", "r²SCAN misplaces the f levels of La, so the transitions from or to them are unreliable.", "The lowest plasmon is taken as the first energy at which ε₁ rises through zero with an ε₂ under 2, or under 5 if that zero is sharp. The strongest peak of energy loss can lie far higher. Over 8 eV ε₁ often grazes zero, so the plasmon can be many eV wide, and another zero could have counted. Its energy hasn't been tested against measurement."], "caution": "The crystal's structure or ground state is in some doubt; see the notes after the results.", "values": {"unscreened_plasma_energy_of_free_electrons_eV": 3.71, "least_unscreened_plasma_energy_over_polarisations_eV": 3.14, "polarisation_of_plasmon_and_onset": "across c", "lowest_plasmon_eV": 14.87, "interband_onset_eV": null, "reflectance_percent": {"450 nm": 41, "550 nm": 48, "633 nm": 50, "650 nm": 50}, "permittivity_at_633_nm": {"ε1": 1.2, "ε2": 17}, "dip_in_reflectance": {"wavelength_nm": 390, "reflectance_percent": 39}, "interband_ε2": {"0.5 eV": 55, "0.75 eV": 41, "1 eV": 23, "1.25 eV": 17, "1.5 eV": 19, "2 eV": 16, "3 eV": 11, "5 eV": 8.9}, "colour_CIELAB": {"L*": 75, "a*": -1, "b*": 7, "C*": 7}, "sunlight_absorbed_by_an_opaque_piece_percent": 47, "daylight_through_a_10_nm_film_percent": 30, "width_of_hyperbolic_range_eV": 0.0, "absorption_of_a_small_sphere_in_water_um2_per_um3": {"400 to 700 nm": 17, "700 to 1350 nm": 7.1}, "mean_interband_ε2_from_800_to_2500_nm": 30}, "structure": {"origin_choice": 2, "cell": {"a": 4.499, "c": 10}, "sites": [["La", "2c", 0.25, 0.25, 0.2381], ["Ni", "2a", 0.75, 0.25, 0], ["Ni", "2c", 0.25, 0.25, 0.6207], ["Sb", "2b", 0.75, 0.25, 0.5], ["Sb", "2c", 0.25, 0.25, 0.8744]], "relaxed_in": "r²SCAN", "starting_structure": "a calculated one from the Open Quantum Materials Database"}, "ground_state": {"method": "r²SCAN", "program": "dft", "energy_above_hull_meV_per_atom": 0, "magnetic_order": "none"}, "notes_on_the_results": {"notes": ["The free electrons' plasma energy is 3.71 eV (4.0 across c and 3.1 along c). The plasmon is given for light polarised across c, where the crystal conducts best. That polarisation's ε₁ first rises through zero at 1.33 eV, but with an ε₂ of 20 that is too damped to count as a plasmon. The lowest zero that is sharp, or has little loss, is the plasmon at 14.87 eV.", "Up to 8 eV, the mean ε₂ of the transitions between bands has local peaks of 14 at 3.8 eV and 12 at 5.3 eV. For light polarised across c, the ε₂ of the transitions between bands is already over 1 at 0.3 eV, the lowest energy that is looked at, so no onset is given. A clear window, in which it stays under 1 just above the plasmon, is looked for only where the plasmon lies under 5 eV.", "At 633 nm, by axis, ε is −1.6 + 18i across c and 6.9 + 14i along c. Depending on the polarisation, it reflects 54% across c and 43% along c, a contrast of 11 points.", "Between 0.5 and 5 eV, a small sphere of it in water absorbs with its most prominent peak at 4.60 eV, where its cross-section for each volume is 52 μm² per μm³ and ε is −1.1 + 8.2i for the polarisation that absorbs most. The sphere's plasmon needs ε₁ near −3.5 and a small ε₂.", "From 1.54 eV to 2.51 eV, ε₁ is negative for one polarisation and positive for another, and that is the widest of several such stretches. But to count as hyperbolic it has to be larger in size than ε₂ in both, and no such range is 0.05 eV wide. Within that stretch it comes nearest at 2.12 eV, where ε is −1.8 + 16i across c and 6.1 + 15i along c.", "The remaining notes are on the crystal's structure and ground state.", "Learned potentials relaxed some other structures of this formula and put them higher, and DFT didn't calculate them, so one may still be lower."]}, "run_times": {"this_property": ["r²SCAN single point with independent-particle optics (10 atoms, 294 k-points, 147-point k-mesh for the optics, 181 bands, k·p interpolation between the k-points): 2.1 min on 4 vCPUs (AMD EPYC)."]}}